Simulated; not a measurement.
{"formula": "WSe2", "space_group": "P6_3/mmc", "property": "point defect", "of": {"defect": "Cl on Se's site"}, "method": {"name": "r²SCAN+rVV10 supercell at one k-point, searched from several starting structures in PBEsol, corrected for its size, and set against HSE06's band edges", "program": "VASP 6.6.1, with our DFT code for the band edges and the permittivity, and pydefect 0.10.1 for the correction", "known_error": "Twenty donors' levels were 0.15 eV from measured ones on average, but the seven deeper than 0.1 eV were 0.4 off and the worst 1.4; formation energies were 0.5 eV off for Schottky and Frenkel pairs, nearly all in halides, and a like calculation of neutral oxygen vacancies was 0.8 eV off."}, "notes": ["Charges from +1 to −1 were calculated, in a supercell of 54 atoms whose images lie 9.9 Å apart. There, at one mean-value k-point, away from Γ, VASP relaxed nine defect structures with PBEsol, and then, with r²SCAN+rVV10, the best at each charge that the defect held. A relaxation stops, often at its first step in the second functional, once it is predicted to gain under 4 meV more in the first or 8 meV in the second, and that gain is counted. One that runs out of steps may have up to 50 meV left. The size correction (after Kumagai and Oba) uses a static permittivity of 6.4 to 14.6 by axis.", "Cl₂ is taken as no richer than at 1000 K and 1 bar, and all else is at 0 K.", "Only the nearest neighbours are listed, so longer bonds may be left out.", "The remaining notes are on the crystal's structure and ground state.", "The gap in r²SCAN+rVV10 is typically 20 to 30% too narrow, by our tests."], "caution": "Some of these results are doubtful; see the notes after them.", "structure": {"cell": {"a": 3.3, "c": 13.149}, "sites": [["W", "2c", "1/3", "2/3", 0.25], ["Se", "4f", "1/3", "2/3", 0.6233]], "relaxed_in": "r²SCAN+rVV10", "starting_structure": "a measured one from the Crystallography Open Database"}, "values": {"host_band_gap_eV": 1.5, "stable_charges": [1, 0], "transition_levels": [{"charges": "+1/0", "above_valence_band_eV": 1.21, "below_conduction_band_eV": 0.29}], "formation_energy_with_fermi_level_at_valence_band_top_eV": {"+1": 0.5, "0": 1.71}, "formation_energy_with_fermi_level_in_mid_gap_eV": 1.25, "growth_for_these_energies": {"favours_the_defect": "most", "chemical_potentials_from_elements_at_0_K_eV": {"Cl": -1.43, "Se": -0.92}, "in_equilibrium_with": ["solid WCl₂ from the Materials Project"]}, "unpaired_electrons": {"+1": 0, "0": 1}}, "ground_state": {"method": "r²SCAN+rVV10", "program": "our DFT code", "energy_above_hull_meV_per_atom": 0, "magnetic_order": "none"}, "notes_on_the_results": {"notes": ["Aligned by the mean electrostatic potential, HSE06's valence-band top lies 0.18 eV below r²SCAN+rVV10's, and its conduction-band bottom 0.20 eV above r²SCAN+rVV10's, whose gap is 1.12 eV with the supercell's settings. These values leave out spin–orbit coupling, which narrows the ground state's gap by 0.08 eV. Unless it is said below, a deep level stays put while those edges move, so its depth changes by that edge's shift.", "With r²SCAN+rVV10, VASP also ran the states that are stable or nearly so in a larger supercell, of 114 atoms whose images lie 14.4 Å apart, but at a charge of 0, a carrier that was held in the first cell didn't stay localised there. So they all keep the first cell's energies, of which that state's is less sure than usual.", "No negative state was found to be stable in the gap (though the crossing (0/−1) lies only 0.06 eV inside the conduction band).", "At a charge of +1, it has 3 W at 2.45 Å, where Se had 3 W at 2.53 Å. At a charge of 0, with one unpaired electron and 65% of the atoms' spin on three W, it has 3 W at 2.49 to 2.54 Å, where Se had 3 W at 2.53 Å.", "At a charge of −1 it or the atoms near it can rearrange, but the best such structure that was found misses being stable by 0.06 eV where it comes nearest: it has 2 W at 2.50 Å and 2 Se at 3.04 Å, where Se had 3 W at 2.53 Å, and lies 0.5 Å off the site.", "The following capture's numbers are only for information, and aren't settled, since a carrier didn't stay localised in the larger supercell. At a charge of 0 the defect can capture a hole from the valence-band top, which frees 1.21 eV. The atoms then move, by 1.3 amu^½ Å in mass-weighted distance, and give 0.04 eV to phonons, so the emission peaks at 1.16 eV. They relax too little within the cell for the phonons' energy to be told from noise, but by a classical estimate the band is 0.11 eV wide at half its height at 300 K. As it came, that energy is 25 meV, for a Huang–Rhys factor of 1.8, which is only for information. The two states' parabolas cross 7.7 eV up, which is the classical barrier to capture without light. Any error in HSE06's gap passes into these energies.", "These numbers aren't settled, and are only for information. With the Fermi level at the valence-band top, the formation energy came out at 3.27 eV at a charge of −1."]}, "run_times": {"this_property": ["Our DFT code, r²SCAN single point, 2 runs (6 atoms): 4 s (363 k-points) and 6 s (98 k-points) on 4 vCPUs.", "Our DFT code, r²SCAN single point with band energies, 3 runs (6 atoms): from 4 s (98 k-points, bands at 27 k-points) to 15 s (243 k-points, bands at 4 k-points) on 4 vCPUs, summing to 28 s.", "Our DFT code, HSE06 single point with band energies (6 atoms, 128 k-points, bands at 3 k-points): 21 s on 16 vCPUs (AMD EPYC).", "Our DFT code, r²SCAN DFPT Γ-point phonons, permittivity and Born charges with their ground state (6 atoms, 128 k-points, 128-point k-mesh for the density and further k-points of its own for the field's response): 44 s on 4 vCPUs (AMD EPYC 9R45).", "pydefect, finite-size charge corrections, 19 runs: 2 to 3 s each on 4 vCPUs (Intel Xeon), summing to 45 s.", "Its runs, timed or not, include those on the perfect crystal, and any on an element, but not those behind its hull of competing phases."]}}